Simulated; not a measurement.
{"formula": "Ta3V3Pt2", "space_group": "Pmm2", "property": "a calculation that gave no result", "of": {"calculation": "magnetocrystalline anisotropy", "settings": {"functional": "r2SCAN", "self-consistent": false}}, "method": {"name": "magnetocrystalline anisotropy, for the crystal as relaxed in r²SCAN", "program": "dft"}, "notes": ["The remaining notes are on the crystal's structure and ground state.", "r²SCAN can give a metal moments that are too large, or that the real one lacks, and can choose the wrong order."], "caution": "The crystal's structure or ground state is in some doubt; see the notes after the results.", "structure": {"cell": {"a": 4.968, "b": 5.086, "c": 4.986}, "sites": [["Ta", "1a", 0, 0, 0], ["Ta", "2h", 0.5, 0.2497, 0.263], ["V", "1a", 0, 0, 0.4976], ["V", "2f", 0.2503, 0.5, 0.7503], ["Pt", "1b", 0, 0.5, 0.2533], ["Pt", "1c", 0.5, 0, 0.7575]], "relaxed_in": "r²SCAN", "starting_structure": "a calculated one from the Open Quantum Materials Database"}, "ground_state": {"method": "r²SCAN", "program": "dft", "energy_above_hull_meV_per_atom": 20, "magnetic_order": "ferrimagnetic", "kind_of_order_is_decided_in_this_method": false}, "notes_on_the_results": {"notes": ["The anisotropy is not settled, since the spins' response to spin–orbit coupling comes out unstable. An unstable response may be the method's fault, or the calculated collinear order may be no minimum.", "The remaining notes are on the crystal's structure and ground state.", "The magnetic order is undecided, since most of the net moment is that of V spins, alone or in chains or layers, on which the other spins' couplings largely cancel, and no order was obtained that differs only in that these alternate."]}, "run_times": {"this_calculation": ["r²SCAN single point with force-theorem magnetic anisotropy, stopped by an error, 3 runs (8 atoms, 384 k-points, spin-polarised): 2.9 to 5.2 min each on 16 vCPUs (Intel Xeon), summing to 12 min."]}}